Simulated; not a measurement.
{"series": "The resistance of grain boundaries in TiB2 (AlB2 type): symmetric tilt about [0001]", "what_changes": "the tilt angle, which is 0° on (11-20). A member keeps its usual name, which may be another description of the same boundary.", "about": "These values are gathered from the members' own records, and the series may have further members that aren't given here. A pair of members is compared in the methods that have both. The methods disagree on it if two put it in opposite orders, each by more than any stated margin, and it's otherwise too close to tell if one is within that margin. Signs are counted likewise. A percentage is null where the mean size is within the margin. Agreement between methods doesn't show that they're right.", "quantities": [{"quantity": "the specific resistance at 300 K, in fΩ m²", "methods_and_checks": ["Landauer transmission from plane-wave DFT, in r²SCAN, PBEsol and LAK (the meta-GGA of Lebeda, Aschebrock and Kümmel), across one flat, ordered boundary that r²SCAN relaxed from potentials' proposals. The resistance leaves out the perfect crystals' ballistic one. We found no usable measurement of the resistance of a boundary or fault in such a compound. On elemental metals' clean boundaries this method missed its lab check, as in earlier studies, since real polycrystals resisted up to several times as much."], "members": [{"member": "Σ7 (21-30)[0001] symmetric tilt boundary, at 21.8°", "r²SCAN": 2.44, "PBEsol": 2.51, "LAK": 2.42}, {"member": "Σ13 (31-40)[0001] symmetric tilt boundary, at 32.2°", "r²SCAN": 2.71, "PBEsol": 2.75, "LAK": 2.75}], "agreement": {"margin": 0.02, "all methods": {"on_each_member's_sign": {"agree": 2, "disagree": 0}, "on_each_pair's_order": {"agree": 1, "disagree": 0}}, "PBEsol against r²SCAN": {"on_each_member's_sign": {"agree": 2, "disagree": 0}, "on_each_pair's_order": {"agree": 1, "disagree": 0}, "mean_difference": 0.055, "mean_absolute_difference_as_percent_of_the_mean_size": 2.1, "mean_absolute_difference_in_changes_between_members_as_percent_of_their_mean_size": 11.1}, "LAK against r²SCAN": {"on_each_member's_sign": {"agree": 2, "disagree": 0}, "on_each_pair's_order": {"agree": 1, "disagree": 0}, "mean_difference": 0.01, "mean_absolute_difference_as_percent_of_the_mean_size": 1.2, "mean_absolute_difference_in_changes_between_members_as_percent_of_their_mean_size": 22.2}}}]}